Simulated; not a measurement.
{"formula": "Zn6InGa12", "space_group": "R-3m", "property": "electric field gradients and quadrupole couplings", "method": {"name": "r²SCAN", "program": "dft", "known_error": "In our tests on 74 crystals, 83 quadrupole couplings of various elements lay typically 10% from the measured ones, and within 25% four times in five, though small ones can be far off."}, "notes": ["The gradients are for atoms at rest. Vzz is the tensor's principal value of largest size. A coupling is the size of eQVzz/h, for the isotope's tabulated quadrupole moment Q (Stone, IAEA, INDC(NDS)-0833, 2021). A site's number counts its element's sites in the structure's order.", "Spin–orbit coupling is left out, which can move the gradients at and beside In. In our tests it moved some heavy elements' by next to nothing, and Bi's in Bi₂Se₃ by over half."], "caution": "Some of these results are doubtful; see the notes after them.", "structure": {"cell": {"a": 11.855, "c": 8.41}, "sites": [["Zn", "18h", 0.1281, 0.8719, 0.5678], ["In", "3a", 0, 0, 0], ["Ga", "18g", 0.3836, 0, 0.5], ["Ga", "18h", 0.0852, 0.9148, 0.267]], "relaxed_in": "r²SCAN", "starting_structure": "a calculated one from the Alexandria database"}, "values": {"sites": {"Zn": {"Vzz_1e21_V_per_m2": 1.02, "asymmetry": 0.04, "isotope": "67Zn", "quadrupole_coupling_size_MHz": 3.0, "highest_NQR_line_MHz": 0.9}, "In": {"Vzz_1e21_V_per_m2": -12.7, "asymmetry": 0.0, "isotope": "115In", "quadrupole_coupling_size_MHz": 238, "highest_NQR_line_MHz": 39.6}, "Ga1": {"Vzz_1e21_V_per_m2": 2.44, "asymmetry": 0.72, "Vzz_axis": "at 64° to its shortest bond (to Zn)", "isotope": "69Ga", "quadrupole_coupling_size_MHz": 10.1, "highest_NQR_line_MHz": 5.45}, "Ga2": {"Vzz_1e21_V_per_m2": 3.89, "asymmetry": 0.03, "Vzz_axis": "at 59° to its shortest bond (to Zn)", "isotope": "69Ga", "quadrupole_coupling_size_MHz": 16.1, "highest_NQR_line_MHz": 8.05}}}, "ground_state": {"method": "r²SCAN", "program": "dft", "energy_above_hull_meV_per_atom": 102, "magnetic_order": "none"}, "notes_on_the_results": {"notes": ["By Löwdin's projections, Ga1's p orbital along the axis of Vzz holds 0.70 electrons, and the two across it 0.76 each on average; Ga2's p orbital along the axis of Vzz holds 0.65 electrons, and the two across it 0.82 each on average. These counts move charge from anions to cations, so they compare only between sites with like neighbours, and to about 0.03 electron. In our tests an imbalance of under 0.2 electron followed the gradient poorly.", "At Zn and In, a coarser mesh of k-points may change the gradient by up to a quarter, or by 0.04 × 10²¹ V/m² where it is small."]}, "run_times": {"this_property": ["r²SCAN single point with electric field gradients, 2 runs (19 atoms): 14 s (7×7×7 k-mesh) and 39 s (9×9×9 k-mesh) on 16 vCPUs (Intel Xeon).", "r²SCAN single point (19 atoms, 7×7×7 k-mesh): 11 s on 16 vCPUs (AMD EPYC).", "Together these used 17 vCPU-minutes."]}}